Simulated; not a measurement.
{"material": "amorphous As₅₀Se₅₀", "family": "infrared chalcogenide glasses", "design": {"base": "Se", "second": "As", "second_percent": 50, "third": null, "third_percent": 0, "fourth": null, "fourth_percent": 0}, "nominal_atomic_percent": {"As": 50.0, "Se": 50.0}, "method": "One cell of this glass, which learned potentials quenched from the melt and DFT then relaxed. One cell's values scatter about the glass's. The melts were cooled under a load, which was chosen to bring six trial glasses near their measured densities. So fast a quench leaves more disorder than a real glass has, and the composition may really crystallise or unmix. VASP then calculated the cells in r²SCAN+rVV10 at one k-point, without spin. A cell counts as relaxed if no force is over 0.15 eV/Å. A learned potential proposes how the ions follow a strain or a field, and directions in which it slides are pinned. That can leave one cell's modulus a fifth too high. The moduli are Voigt's averages, an upper bound. Neighbours are counted within 0.4 Å of the sum of their covalent radii but not across four-membered rings, and their means are over the atoms. The mean bond length averages each kind of bond's median. The formation energy is from the elements' crystals and molecules, whose runs had their own cutoff and k-meshes, with no correction. The electrons' responses are plain r²SCAN's. The spectrum is of independent electrons on a finer mesh, with the empty bands raised by HSE06's shift. Tauc's line is fitted where α is 100,000 to 400,000 per cm. The index is at 1550 nm, from that spectrum alone. The index leaves out the defects' absorption, below the Tauc gap or under 0.25 eV in r²SCAN. A nearly gapless cell's index can be a fifth from the others'.", "check_against_measurements": {"summary": "Against measurements on chalcogenide films and glasses, this method's mean error, and its root-mean-square error in a change, were: density 3% low and 4% (32 cases, and 1 with no value); Young's modulus 14% low and 20% (32 cases); index 7% high and 11% (18 cases); dielectric constant κ 4% high and 24% (8 cases, and 2 with no value); Tauc gap 22% low and 29% (27 cases). Over amorphous materials of all sorts, they were 1% high and 2% for 50 bond lengths, and 1% high and 13% for 53 coordination numbers. Between like materials the Tauc gap did no better than predicting no change. There were too few cases to judge dielectric constant κ. No formation energy or thermal conductivity was compared.", "properties": {"density": {"bar": "met", "least_change_taken_as_resolved": "10%"}, "Young's modulus": {"bar": "missed, with an error in a change of 20%, against a bar of 13% and 44% for predicting no change", "least_change_taken_as_resolved": "22%"}, "refractive index": {"bar": "missed, with an error in a change of 11%, against a bar of 3.5% and 22% for predicting no change", "least_change_taken_as_resolved": "13%"}, "mean bond length": {"bar": "missed, with an error in a change of 2.7% among films, against a bar of 2% and 22% for predicting no change", "least_change_taken_as_resolved": "4%"}, "mean coordination number": {"bar": "missed, with an error in a change of 13% (15% among films), against a bar of 10% and 69% for predicting no change", "least_change_taken_as_resolved": "17%"}}, "failed": {"Tauc gap, between like materials": "an error in a change of 29%, against a bar of 9% and 24% for predicting no change"}}, "atoms_in_the_cell": {"As": 50, "Se": 50}, "density_g_per_cm3": 4.42, "youngs_modulus_gpa": 14.6, "mean_coordination": 2.5, "mean_bond_length_angstrom": 2.442, "formation_energy_ev_per_atom": -0.016, "bulk_modulus_gpa": 12.937, "shear_modulus_gpa": 5.564, "failures": [], "structure_from_the_learned_potential": {"cubic_cell_side_angstrom": 14.209, "positions_angstrom": {"As": [[4.189, 10.907, 1.926], [4.408, 7.382, 9.89], [3.447, 11.016, 13.749], [7.092, 9.279, 7.763], [4.538, 11.426, 8.777], [1.784, 1.475, 11.085], [8.536, 3.051, 8.562], [6.423, 9.193, 13.883], [9.296, 7.047, 4.496], [12.23, 4.659, 0.07], [3.999, 6.314, 3.694], [12.985, 7.939, 4.825], [8.313, 2.165, 12.632], [4.758, 1.775, 12.253], [9.688, 4.375, 6.828], [9.965, 10.685, 5.045], [11.62, 2.9, 6.923], [6.365, 13.843, 10.189], [4.781, 3.652, 1.165], [13.601, 1.89, 10.339], [3.741, 13.94, 3.342], [0.985, 9.142, 12.843], [12.554, 9.154, 6.931], [11.944, 7.056, 0.849], [10.763, 1.497, 5.017], [1.86, 11.332, 5.264], [3.926, 1.276, 6.459], [7.773, 13.438, 4.46], [9.148, 4.548, 2.102], [4.616, 6.997, 7.398], [9.152, 0.133, 6.347], [11.748, 5.209, 10.006], [14.124, 0.798, 14.067], [5.074, 4.13, 12.962], [7.563, 6.41, 2.803], [1.104, 2.967, 14.152], [13.799, 9.391, 2.956], [10.977, 13.669, 8.974], [1.01, 7.001, 10.424], [0.751, 3.096, 7.064], [2.409, 4.837, 6.512], [12.574, 7.534, 12.664], [7.011, 6.732, 7.89], [8.155, 1.01, 1.854], [1.906, 9.224, 3.87], [9.218, 9.874, 12.428], [4.098, 12.912, 10.765], [12.212, 12.008, 12.096], [1.048, 10.607, 10.798], [12.714, 12.391, 4.55]], "Se": [[4.233, 3.509, 7.333], [13.199, 11.439, 6.717], [7.431, 4.337, 13.315], [13.594, 6.257, 8.828], [6.139, 5.32, 4.375], [8.284, 2.83, 3.492], [10.143, 9.441, 7.057], [6.559, 0.708, 13.393], [2.881, 2.139, 1.289], [1.082, 7.839, 5.672], [12.516, 1.662, 12.484], [8.541, 8.05, 13.921], [0.758, 12.66, 3.598], [13.334, 13.899, 9.463], [10.593, 6.74, 11.519], [7.443, 11.306, 13.317], [10.222, 8.97, 3.351], [7.436, 1.729, 6.887], [5.036, 1.516, 4.258], [10.006, 1.577, 9.797], [5.793, 1.98, 10.099], [6.106, 9.934, 9.877], [11.122, 10.563, 13.748], [7.621, 11.1, 4.994], [2.542, 4.472, 4.155], [3.95, 5.893, 1.317], [6.521, 6.176, 10.166], [10.151, 12.708, 11.093], [12.672, 0.223, 5.778], [2.604, 14.186, 9.363], [2.814, 5.481, 10.029], [6.012, 9.373, 2.035], [3.351, 8.694, 13.071], [5.304, 13.044, 1.706], [1.386, 13.873, 12.592], [6.053, 13.101, 7.916], [13.828, 5.459, 12.637], [4.109, 12.251, 5.058], [10.856, 5.431, 3.618], [13.292, 3.998, 5.583], [5.125, 9.095, 6.356], [12.874, 10.366, 10.427], [10.345, 6.161, 8.257], [13.773, 3.736, 1.662], [9.816, 1.577, 0.23], [9.515, 13.462, 2.795], [1.717, 8.98, 9.164], [14.181, 7.409, 1.636], [1.109, 10.968, 0.239], [1.631, 1.292, 5.722]]}}, "structure_relaxed_by_dft": {"cubic_cell_side_angstrom": 14.245, "positions_angstrom": {"As": [[4.215, 10.826, 2.071], [4.265, 7.353, 9.777], [3.401, 11.075, 13.949], [7.165, 9.267, 7.886], [4.434, 11.326, 8.76], [1.797, 1.411, 11.099], [8.597, 3.023, 8.593], [6.514, 9.022, 14.007], [9.358, 6.994, 4.462], [12.321, 4.638, 0.014], [3.969, 6.288, 3.602], [13.068, 8.166, 5.102], [8.104, 1.943, 12.597], [4.654, 1.706, 12.217], [9.761, 4.261, 6.815], [10.059, 10.712, 5.047], [11.728, 2.799, 6.903], [6.346, 13.64, 10.284], [4.807, 3.641, 1.036], [13.663, 1.945, 10.366], [3.825, 13.9, 3.465], [0.974, 9.074, 12.914], [12.738, 9.789, 6.989], [11.928, 7.007, 0.817], [10.757, 1.638, 4.9], [1.668, 11.308, 5.144], [3.974, 1.261, 6.612], [8.058, 13.496, 4.483], [9.185, 4.479, 2.027], [4.647, 7.068, 7.255], [9.696, 14.102, 6.297], [11.832, 5.266, 9.969], [14.197, 0.831, 14.136], [5.02, 4.11, 12.83], [7.649, 6.397, 2.722], [1.172, 2.971, 14.233], [13.748, 9.372, 3.008], [10.74, 14.119, 9.373], [0.916, 7.103, 10.39], [0.821, 3.134, 7.132], [2.478, 4.857, 6.497], [12.588, 7.467, 12.667], [7.023, 6.718, 7.847], [8.216, 0.868, 1.733], [1.891, 9.206, 3.778], [9.365, 9.99, 12.722], [4.01, 12.772, 10.783], [12.249, 12.235, 12.26], [0.945, 10.653, 10.95], [12.73, 12.62, 4.099]], "Se": [[4.283, 3.52, 7.41], [12.984, 12.137, 6.457], [7.397, 4.241, 13.134], [13.326, 6.821, 8.874], [6.18, 5.455, 4.354], [7.988, 2.815, 3.211], [10.322, 9.657, 7.16], [6.303, 0.685, 13.623], [2.941, 2.094, 1.318], [1.185, 7.869, 5.679], [12.633, 1.797, 12.539], [8.759, 8.136, 14.2], [0.833, 12.692, 3.356], [13.156, 14.003, 9.507], [10.586, 6.487, 11.672], [7.393, 11.222, 13.491], [10.327, 8.938, 3.4], [7.881, 1.204, 7.231], [5.114, 1.422, 4.421], [10.316, 2.154, 10.103], [5.861, 1.766, 10.129], [5.906, 9.752, 9.932], [11.18, 10.912, 14.025], [7.717, 11.168, 4.916], [2.656, 4.357, 4.146], [3.934, 5.865, 1.221], [6.347, 6.103, 10.065], [10.102, 12.935, 11.43], [12.955, 0.724, 4.399], [2.583, 14.132, 9.368], [2.523, 5.448, 9.77], [5.906, 9.166, 2.116], [3.387, 8.819, 13.053], [5.519, 12.867, 2.031], [1.352, 13.876, 12.648], [6.099, 12.908, 7.99], [13.991, 5.471, 12.658], [3.869, 12.31, 5.312], [10.888, 5.317, 3.603], [13.381, 4.007, 5.641], [5.304, 9.198, 6.346], [12.775, 10.528, 10.605], [10.237, 6.066, 8.313], [13.848, 3.748, 1.663], [9.773, 1.527, 0.068], [9.707, 13.478, 2.728], [1.639, 9.137, 9.222], [14.093, 7.302, 1.82], [1.024, 10.885, 0.325], [1.675, 1.237, 5.886]]}}, "run_times": ["melt and quench on a learned NEP in LAMMPS, and an anneal on PET-MAD-S 1.6, 6 runs (100 atoms): 823 to 1,149 s each on 4 vCPUs (AMD EPYC, Intel Xeon).", "r²SCAN+rVV10 relaxation in VASP, 6 runs (100 atoms): 485 to 2,136 s each on 16 vCPUs (AMD EPYC, Intel Xeon).", "r²SCAN response to a field in VASP, with no result, 2 runs: 115 to 6,590 s each on 16 vCPUs (AMD EPYC).", "r²SCAN+rVV10 elastic constants in VASP, 6 runs (100 atoms): 748 to 1,583 s each on 16 vCPUs (AMD EPYC, Intel Xeon).", "HSE06 levels in VASP, 4 runs (100 atoms): 157 to 289 s each on 16 vCPUs (AMD EPYC, Intel Xeon).", "r²SCAN optical spectrum in VASP, 4 runs (100 atoms): 380 to 680 s each on 16 vCPUs (AMD EPYC, Intel Xeon).", "r²SCAN response to a field in VASP, 2 runs (100 atoms): 2,269 to 2,383 s each on 16 vCPUs (AMD EPYC).", "r²SCAN+rVV10 force constants in VASP, 2 runs (100 atoms): 287 to 697 s each on 16 vCPUs (AMD EPYC)."]}